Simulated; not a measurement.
{"formula": "Sr2CdZnO2Se2", "space_group": "P3m1", "property": "orbital make-up of the electronic states", "method": {"name": "r²SCAN, with Löwdin's projections of the states", "program": "our DFT code", "known_error": "In our tests on 61 crystals, our DFT code and VASP agreed within 0.05 eV on a centre and 1 point on a share nine times in ten, but another choice of orbitals often changes a share by 10 to 60% of itself, and typically moves a centre by 0.1 eV, or by 0.3 for an early metal's d and 0.7 for a metal's p."}, "notes": ["Our DFT code projects the states on free atoms' orbitals, made orthogonal by Löwdin's method, and our own script averages over energy, so counts and shares are approximate.", "A shell's centre is the mean energy of the middle 80% of its filled states, over all its element's atoms, and its marks are the means around their 10% and 90% points. Its count includes its share of the bonds, so a formally empty shell has one too.", "What a shell has below the lowest energy that is counted, as in the 2s bands of N, O and F, is left out, so its count can be short.", "In our tests against measurement (in arXiv:1505.05245 and arXiv:2007.11150), r²SCAN put the d states of Zn and Cd 1.6 to 3.2 eV too high.", "Energies are from the valence-band top, and states are counted down to −12 eV, or −17 for Cd 4d and Zn 3d. A shell may have gaps between its marks, so its centre is a mean and needn't be a level. Weight in a distant band can pull a mark far out, and the centre too.", "The shares of the highest filled and the lowest empty state are means over any states that are degenerate with them. Those within 0.3 eV can differ, since a flatter band nearby can outweigh that state.", "The empty d shell of Sr is projected on for the shares, and not for the counts.", "The d shell of Sr is wide enough to take in part of the neighbours' states, so its weight in the filled states can be too high.", "These states are calculated without spin–orbit coupling, which would split Se 4p.", "The remaining notes are on the crystal's structure and ground state.", "The gap of an oxide of Zn, Cd, In or tetravalent Sn in r²SCAN is often half the real one."], "caution": "Some of these results are doubtful; see the notes after them.", "values": {"filled_shells": {"Cd 4d": {"electrons_per_atom": 10.0, "centre_eV": -7.61, "lower_mark_eV": -7.8, "upper_mark_eV": -7.2}, "Zn 3d": {"electrons_per_atom": 10.0, "centre_eV": -5.97, "lower_mark_eV": -6.1, "upper_mark_eV": -5.2}, "O 2p": {"electrons_per_atom": 5.4, "centre_eV": -1.67, "lower_mark_eV": -3.4, "upper_mark_eV": -0.9}, "Se 4p": {"electrons_per_atom": 5.3, "centre_eV": -2.0, "lower_mark_eV": -4.4, "upper_mark_eV": -0.7}}, "shares_within_0.3_eV_of_the_valence_band_top_percent": {"Se 4p": 85, "O 2p": 6, "Cd 4d": 4, "Sr 4d": 2, "the rest": 2}, "shares_within_0.3_eV_of_the_conduction_band_bottom_percent": {"Se 4p": 9, "O 2p": 5, "Sr 4d": 1, "the rest": 85}, "shares_of_the_highest_filled_state_percent": {"Se 4p": 88, "O 2p": 6, "Cd 4d": 4, "Sr 4d": 1, "the rest": 1}, "shares_of_the_lowest_empty_state_percent": {"Se 4p": 5, "O 2p": 4, "the rest": 91}}, "structure": {"cell": {"a": 4.071, "c": 12.198}, "sites": [["Sr", "1a", 0, 0, 0], ["Sr", "1b", "1/3", "2/3", 0.479], ["Cd", "1c", "2/3", "1/3", 0.7105], ["Zn", "1c", "2/3", "1/3", 0.21], ["O", "1c", "2/3", "1/3", 0.0558], ["O", "1c", "2/3", "1/3", 0.5362], ["Se", "1a", 0, 0, 0.2856], ["Se", "1b", "1/3", "2/3", 0.8091]], "relaxed_in": "r²SCAN", "starting_structure": "a calculated one from the Open Quantum Materials Database"}, "ground_state": {"method": "r²SCAN", "program": "our DFT code", "energy_above_hull_meV_per_atom": 13, "magnetic_order": "none"}, "notes_on_the_results": {"notes": ["The rest of the states lies in shells that aren't named, such as most elements' outer s, or in no orbital, as between the atoms. At the conduction-band bottom it is so large that the named shells are a poor description. Most metals' empty p shells aren't projected on, so their neighbours' counts and shares take in part of that weight."]}, "run_times": {"this_property": ["Our DFT code, r²SCAN single point with density of states, 2 runs (8 atoms, 147 k-points, 1,280-point k-mesh for the density of states): 25 to 26 s each on 16 vCPUs (Intel Xeon).", "Of these, the runs added for the analysis of the shells (methods run: r²SCAN) used 6.9 vCPU-minutes.", "Of these, the runs added for the analysis of the band edges (methods run: r²SCAN) used 6.7 vCPU-minutes.", "A calculation may also rest on runs that weren't added for it."]}}